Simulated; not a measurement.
{"formula": "EuBO3", "space_group": "P-1", "property": "infrared spectrum", "method": {"name": "PBEsol+U (U = 8.8 eV on Eu), from the harmonic vibrations at Γ and the Born charges", "program": "dft", "known_error": "In our tests of r²SCAN on 200 measured infrared and Raman lines of 41 crystals, half of the frequencies were within 1.6% and nine in ten within 7%, soft ones worst, but no intensity was compared with a measurement; none of those tests was on a magnet or was in PBEsol+U."}, "notes": ["By symmetry, the optical modes are 30Ag, seen in Raman spectra alone; and 27Au, seen in infrared spectra alone.", "Only a few kinds of bond are examined in naming a mode's motion, so it may also stretch others.", "The lines are at their harmonic, transverse frequencies. Stability away from Γ wasn't calculated. Intensities are areas, averaged over directions and for a mole of the formula as it's written. A relative one has the largest as 100, and is null where symmetry forbids the line. Only the main shares of the kinetic energy are given.", "The remaining notes are on the crystal's structure and ground state.", "A real form can lie above another if it is made at high pressure or temperature. DFT can also misrank two forms, as r²SCAN puts rutile above anatase, and hcp Co above bcc.", "r²SCAN puts Eu's filled 4f levels too high, which narrows the gap of a compound of divalent Eu or closes it, and its volume can be 5% too small. It also binds trivalent Eu too weakly, by about 0.6 eV for each Eu atom beyond its usual error, in our test against measurement.", "Beside the open 4f shell of trivalent Ce, Eu or Yb, the gap in r²SCAN usually opens at the 4f levels, and was 4 to 8 times too narrow in our tests on five oxides.", "r²SCAN can choose the wrong magnetic order, or give one to a crystal that really has none."], "caution": "The crystal's structure or ground state is in some doubt; see the notes after the results.", "values": {"infrared_active_lines": 27, "strongest_line_cm-1": 1322, "its_intensity_km_per_mol": 1038, "total_intensity_km_per_mol": 4653, "highest_polar_longitudinal_frequency_cm-1": 1441, "lines": [{"frequency_cm-1": 76, "symmetry": "Ag", "relative_intensity": null, "raman_active": true, "kinetic_energy": "Eu 80%, O 18%"}, {"frequency_cm-1": 85, "symmetry": "Ag", "relative_intensity": null, "raman_active": true, "kinetic_energy": "Eu 88%"}, {"frequency_cm-1": 93, "symmetry": "Au", "relative_intensity": 3, "raman_active": false, "kinetic_energy": "O 51%, Eu 42%"}, {"frequency_cm-1": 104, "symmetry": "Ag", "relative_intensity": null, "raman_active": true, "kinetic_energy": "Eu 77%, O 19%"}, {"frequency_cm-1": 108, "symmetry": "Au", "relative_intensity": 0, "raman_active": false, "kinetic_energy": "Eu 79%, O 18%"}, {"frequency_cm-1": 115, "symmetry": "Ag", "relative_intensity": null, "raman_active": true, "kinetic_energy": "Eu 79%, O 16%"}, {"frequency_cm-1": 119, "symmetry": "Au", "relative_intensity": 3, "raman_active": false, "kinetic_energy": "Eu 66%, O 31%"}, {"frequency_cm-1": 142, "symmetry": "Au", "relative_intensity": 2, "raman_active": false, "kinetic_energy": "O 59%, Eu 37%"}, {"frequency_cm-1": 144, "symmetry": "Ag", "relative_intensity": null, "raman_active": true, "kinetic_energy": "Eu 69%, O 29%"}, {"frequency_cm-1": 145, "symmetry": "Ag", "relative_intensity": null, "raman_active": true, "kinetic_energy": "Eu 93%"}, {"frequency_cm-1": 160, "symmetry": "Au", "relative_intensity": 2, "raman_active": false, "kinetic_energy": "Eu 51%, O 48%"}, {"frequency_cm-1": 168, "symmetry": "Ag", "relative_intensity": null, "raman_active": true, "kinetic_energy": "Eu 51%, O 47%"}, {"frequency_cm-1": 190, "symmetry": "Au", "relative_intensity": 10, "raman_active": false, "kinetic_energy": "O 71%, Eu 23%"}, {"frequency_cm-1": 198, "symmetry": "Ag", "relative_intensity": null, "raman_active": true, "kinetic_energy": "O 89%", "motion": "turns BO₃ groups"}, {"frequency_cm-1": 202, "symmetry": "Au", "relative_intensity": 16, "raman_active": false, "kinetic_energy": "O 78%, Eu 17%", "motion": "stretches Eu–O"}, {"frequency_cm-1": 214, "symmetry": "Ag", "relative_intensity": null, "raman_active": true, "kinetic_energy": "O 82%"}, {"frequency_cm-1": 217, "symmetry": "Au", "relative_intensity": 22, "raman_active": false, "kinetic_energy": "O 76%, Eu 17%", "motion": "stretches Eu–O"}, {"frequency_cm-1": 227, "symmetry": "Ag", "relative_intensity": null, "raman_active": true, "kinetic_energy": "O 91%", "motion": "turns BO₃ groups"}, {"frequency_cm-1": 241, "symmetry": "Ag", "relative_intensity": null, "raman_active": true, "kinetic_energy": "O 79%", "motion": "shifts BO₃ groups"}, {"frequency_cm-1": 266, "symmetry": "Au", "relative_intensity": 11, "raman_active": false, "kinetic_energy": "O 81%", "motion": "stretches Eu–O"}, {"frequency_cm-1": 267, "symmetry": "Ag", "relative_intensity": null, "raman_active": true, "kinetic_energy": "O 76%, B 17%", "motion": "shifts BO₃ groups"}, {"frequency_cm-1": 275, "symmetry": "Au", "relative_intensity": 1, "raman_active": false, "kinetic_energy": "O 80%", "motion": "shifts BO₃ groups"}, {"frequency_cm-1": 278, "symmetry": "Ag", "relative_intensity": null, "raman_active": true, "kinetic_energy": "O 80%, B 15%", "motion": "shifts BO₃ groups"}, {"frequency_cm-1": 283, "symmetry": "Au", "relative_intensity": 18, "raman_active": false, "kinetic_energy": "O 81%", "motion": "stretches Eu–O"}, {"frequency_cm-1": 291, "symmetry": "Ag", "relative_intensity": null, "raman_active": true, "kinetic_energy": "O 85%", "motion": "shifts BO₃ groups"}, {"frequency_cm-1": 295, "symmetry": "Au", "relative_intensity": 7, "raman_active": false, "kinetic_energy": "O 87%", "motion": "stretches Eu–O"}, {"frequency_cm-1": 313, "symmetry": "Au", "relative_intensity": 25, "raman_active": false, "kinetic_energy": "O 80%", "motion": "stretches Eu–O"}, {"frequency_cm-1": 315, "symmetry": "Ag", "relative_intensity": null, "raman_active": true, "kinetic_energy": "O 87%", "motion": "stretches Eu–O"}, {"frequency_cm-1": 329, "symmetry": "Ag", "relative_intensity": null, "raman_active": true, "kinetic_energy": "O 89%", "motion": "turns BO₃ groups"}, {"frequency_cm-1": 340, "symmetry": "Au", "relative_intensity": 2, "raman_active": false, "kinetic_energy": "O 97%", "motion": "turns BO₃ groups"}, {"frequency_cm-1": 358, "symmetry": "Au", "relative_intensity": 1, "raman_active": false, "kinetic_energy": "O 90%", "motion": "stretches Eu–O"}, {"frequency_cm-1": 361, "symmetry": "Ag", "relative_intensity": null, "raman_active": true, "kinetic_energy": "O 94%", "motion": "turns BO₃ groups"}, {"frequency_cm-1": 390, "symmetry": "Ag", "relative_intensity": null, "raman_active": true, "kinetic_energy": "O 95%", "motion": "turns BO₃ groups"}, {"frequency_cm-1": 536, "symmetry": "Au", "relative_intensity": 1, "raman_active": false, "kinetic_energy": "O 89%", "motion": "bends BO₃ groups"}, {"frequency_cm-1": 550, "symmetry": "Ag", "relative_intensity": null, "raman_active": true, "kinetic_energy": "O 89%", "motion": "bends BO₃ groups"}, {"frequency_cm-1": 553, "symmetry": "Au", "relative_intensity": 0, "raman_active": false, "kinetic_energy": "O 89%", "motion": "bends BO₃ groups"}, {"frequency_cm-1": 559, "symmetry": "Ag", "relative_intensity": null, "raman_active": true, "kinetic_energy": "O 88%", "motion": "bends BO₃ groups"}, {"frequency_cm-1": 617, "symmetry": "Ag", "relative_intensity": null, "raman_active": true, "kinetic_energy": "O 90%", "motion": "bends BO₃ groups"}, {"frequency_cm-1": 634, "symmetry": "Au", "relative_intensity": 0, "raman_active": false, "kinetic_energy": "O 84%, B 16%", "motion": "bends BO₃ groups"}, {"frequency_cm-1": 642, "symmetry": "Ag", "relative_intensity": null, "raman_active": true, "kinetic_energy": "O 89%", "motion": "bends BO₃ groups"}, {"frequency_cm-1": 646, "symmetry": "Au", "relative_intensity": 4, "raman_active": false, "kinetic_energy": "O 88%", "motion": "bends BO₃ groups"}, {"frequency_cm-1": 683, "symmetry": "Au", "relative_intensity": 20, "raman_active": false, "kinetic_energy": "B 80%, O 20%", "motion": "bends BO₃ groups"}, {"frequency_cm-1": 691, "symmetry": "Ag", "relative_intensity": null, "raman_active": true, "kinetic_energy": "B 74%, O 26%", "motion": "bends BO₃ groups"}, {"frequency_cm-1": 694, "symmetry": "Ag", "relative_intensity": null, "raman_active": true, "kinetic_energy": "B 73%, O 27%", "motion": "bends BO₃ groups"}, {"frequency_cm-1": 700, "symmetry": "Au", "relative_intensity": 5, "raman_active": false, "kinetic_energy": "B 69%, O 30%", "motion": "bends BO₃ groups"}, {"frequency_cm-1": 923, "symmetry": "Au", "relative_intensity": 0, "raman_active": false, "kinetic_energy": "O 98%", "motion": "stretches B–O symmetrically"}, {"frequency_cm-1": 928, "symmetry": "Ag", "relative_intensity": null, "raman_active": true, "kinetic_energy": "O 98%", "motion": "stretches B–O symmetrically"}, {"frequency_cm-1": 931, "symmetry": "Au", "relative_intensity": 1, "raman_active": false, "kinetic_energy": "O 98%", "motion": "stretches B–O symmetrically"}, {"frequency_cm-1": 936, "symmetry": "Ag", "relative_intensity": null, "raman_active": true, "kinetic_energy": "O 98%", "motion": "stretches B–O symmetrically"}, {"frequency_cm-1": 1161, "symmetry": "Au", "relative_intensity": 60, "raman_active": false, "kinetic_energy": "B 74%, O 26%", "motion": "stretches B–O antisymmetrically"}, {"frequency_cm-1": 1166, "symmetry": "Au", "relative_intensity": 71, "raman_active": false, "kinetic_energy": "B 72%, O 28%", "motion": "stretches B–O antisymmetrically"}, {"frequency_cm-1": 1176, "symmetry": "Ag", "relative_intensity": null, "raman_active": true, "kinetic_energy": "B 73%, O 27%", "motion": "stretches B–O antisymmetrically"}, {"frequency_cm-1": 1183, "symmetry": "Ag", "relative_intensity": null, "raman_active": true, "kinetic_energy": "B 72%, O 28%", "motion": "stretches B–O antisymmetrically"}, {"frequency_cm-1": 1309, "symmetry": "Au", "relative_intensity": 59, "raman_active": false, "kinetic_energy": "B 73%, O 27%", "motion": "stretches B–O antisymmetrically"}, {"frequency_cm-1": 1313, "symmetry": "Ag", "relative_intensity": null, "raman_active": true, "kinetic_energy": "B 75%, O 25%", "motion": "stretches B–O antisymmetrically"}, {"frequency_cm-1": 1322, "symmetry": "Au", "relative_intensity": 100, "raman_active": false, "kinetic_energy": "B 73%, O 27%", "motion": "stretches B–O antisymmetrically"}, {"frequency_cm-1": 1328, "symmetry": "Ag", "relative_intensity": null, "raman_active": true, "kinetic_energy": "B 74%, O 26%", "motion": "stretches B–O antisymmetrically"}]}, "structure": {"cell": {"a": 6.257, "b": 6.471, "c": 6.483, "alpha": 92.96, "beta": 106.98, "gamma": 107.3}, "sites": [["Eu", "2i", 0.0462, 0.3363, 0.2664], ["Eu", "2i", 0.4427, 0.2223, 0.8142], ["B", "2i", 0.0198, 0.7797, 0.2405], ["B", "2i", 0.4882, 0.266, 0.2769], ["O", "2i", 0.0365, 0.0338, 0.7752], ["O", "2i", 0.0892, 0.369, 0.6441], ["O", "2i", 0.1493, 0.7124, 0.1286], ["O", "2i", 0.3774, 0.3829, 0.1311], ["O", "2i", 0.3786, 0.8378, 0.7975], ["O", "2i", 0.4465, 0.2537, 0.469]], "relaxed_in": "r²SCAN", "starting_structure": "a measured one from the Crystallography Open Database"}, "ground_state": {"method": "r²SCAN", "program": "dft", "energy_above_hull_meV_per_atom": 35, "magnetic_order": "ferromagnetic"}, "notes_on_the_results": {"notes": ["In r²SCAN the gap is under 0.3 eV, so the crystal was relaxed again in PBEsol+U, with a U of 8.8 eV on Eu. These results are for that crystal, and the structure that is given is the one from which it began. The new cell is 2.4% smaller, and its gap on the k-mesh is 2.45 eV.", "The Born charges, as means over directions and each element's atoms, are 3.99 for Eu, 2.24 for B and −2.08 for O. A line's dipole needn't follow from the mean Born charges, since their principal values run from 0.71 to 3.36 for B and from −3.47 to −1.01 for O.", "The remaining notes are on the crystal's structure and ground state.", "The crystal lies 35 meV per atom above another structure of this formula, one built by analogy with a form of GdBO₃, in space group C2/c.", "Its Eu has a moment of about 6 μB, which marks it as trivalent, or nearly so. The real trivalent ion has no moment in its ground state, since its orbital moment, which is left out here, cancels its spin. r²SCAN also puts its one empty majority-spin 4f level at or just above the Fermi level, which closes any real gap or makes it far too narrow."]}, "run_times": {"this_property": ["PBEsol+U single point, 4 runs (20 atoms, spin-polarised): from 6 s (3×3×3 k-mesh, light settings) to 21 s (48 k-points) on 4 vCPUs (AMD EPYC), summing to 48 s.", "PBEsol+U single point (20 atoms, 180 k-points, spin-polarised): 34 s on 16 vCPUs (Intel Xeon).", "PBEsol+U search for the lowest filling of the orbitals, 2 runs (20 atoms, 18 k-points, spin-polarised, light settings): 19 to 92 s each on 4 vCPUs (AMD EPYC).", "PBEsol+U relaxation (20 atoms, 48 k-points, spin-polarised, 7 steps): 22 s on 16 vCPUs (Intel Xeon).", "PBEsol+U single point with band energies, 2 runs (20 atoms, 180 k-points, spin-polarised): 37 s (bands at 29 k-points) and 42 s (bands at 180 k-points) on 16 vCPUs (Intel Xeon).", "PBEsol+U DFPT Γ-point phonons, permittivity and Born charges with their ground state (20 atoms, 72 k-points, 288-point k-mesh for the field's response in a reduced basis, spin-polarised): 22 min on 32 vCPUs (Intel Xeon).", "Together these used 12 vCPU-hours."]}}